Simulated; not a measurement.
{"formula": "C19H13IN2O2", "space_group": "P2_1", "property": "band gap", "method": {"name": "HSE06, without phonons or spin–orbit coupling, but for the values that name the coupling", "program": "dft", "known_error": ""}, "notes": ["HSE06's band edges were sought on its k-mesh, at points where the ground state's bands lie at or near their edges, and where its own levels pointed to a narrower gap. So a place that symmetry doesn't fix is usually taken from those bands, and is only rough.", "The change that spin–orbit coupling makes to the gap is from HSE06 made self-consistent with it.", "Coordinates of k are in the reciprocal axes of the conventional cell."], "structure": {"cell": {"a": 8.89, "b": 7.892, "c": 11.159, "beta": 101.19}, "sites": [["C", "2a", 0.0124, -0.0049, 0.467], ["C", "2a", 0.0725, 0.4753, 0.7538], ["C", "2a", 0.085, 0.9833, 0.242], ["C", "2a", 0.1107, 0.482, 0.6352], ["C", "2a", 0.1378, 0.8251, 0.0633], ["C", "2a", 0.1631, 1, 0.4508], ["C", "2a", 0.1885, 0.4618, 0.859], ["C", "2a", 0.1917, 0.1148, 0.0738], ["C", "2a", 0.205, 0.8641, 0.9524], ["C", "2a", 0.2411, 0.0529, 0.9594], ["C", "2a", 0.2675, 0.4765, 0.6282], ["C", "2a", 0.3016, 0.0118, 0.5481], ["C", "2a", 0.3257, 0.906, 0.6504], ["C", "2a", 0.3396, 0.4557, 0.8478], ["C", "2a", 0.3792, 0.4644, 0.732], ["C", "2a", 0.4166, 0.126, 0.5327], ["C", "2a", 0.4271, 0.534, 0.2772], ["C", "2a", 0.4502, 0.639, 0.3794], ["C", "2a", 0.4614, 0.9158, 0.7362], ["H", "2a", 0.1212, 0.8292, 0.8709], ["H", "2a", 0.1584, 0.4567, 0.9484], ["H", "2a", 0.178, 0.1238, 0.8818], ["H", "2a", 0.2406, 0.8119, 0.6606], ["H", "2a", 0.3002, 0.4827, 0.5398], ["H", "2a", 0.3049, 0.7831, 0.9542], ["H", "2a", 0.3214, 0.5403, 0.21], ["H", "2a", 0.3622, 0.0824, 0.9649], ["H", "2a", 0.3637, 0.7313, 0.3907], ["H", "2a", 0.3999, 0.2055, 0.4518], ["H", "2a", 0.4282, 0.4435, 0.9293], ["H", "2a", 0.4987, 0.4615, 0.7232], ["H", "2a", 0.4822, 0.8283, 0.8126], ["O", "2a", 0.096, 0.6889, 0.0952], ["O", "2a", 0.199, 0.2564, 0.1155], ["N", "2a", 0.1323, 0.9754, 0.1272], ["N", "2a", 0.1958, 0.9956, 0.3365], ["I", "2a", 0.0421, 0.5205, 0.3586]], "relaxed_in": "r²SCAN+rVV10", "starting_structure": "a measured one from the Crystallography Open Database"}, "values": {"band_gap_eV": 3.46, "gap_type": "direct", "valence_top_at": "near k = (0.5, 0.28, 0)", "conduction_bottom_at": "near k = (0.5, 0.28, 0)", "least_direct_gap_eV": 3.46, "band_gap_with_spin_orbit_eV": 3.43, "least_direct_gap_with_spin_orbit_eV": 3.43}, "ground_state": {"method": "r²SCAN+rVV10", "program": "dft", "energy_above_hull_meV_per_atom": 234, "band_gap_eV": 2.77, "band_gap_with_spin_orbit_eV": 2.74, "magnetic_order": "none"}, "notes_on_the_results": {"notes": ["The valence bands are as high at the zone-boundary point k = (0.5, 0, 0), to within 0.01 eV.", "The remaining notes are on the crystal's structure and ground state.", "Its volume ends 7% smaller than in the measured structure from which it began. The calculation leaves out thermal and zero-point expansion."]}, "run_times": {"this_property": ["HSE06 single point with band energies, 2 runs (74 atoms): 57 s (8 k-points, bands at 2 k-points) and 78 s (12 k-points, bands at 8 k-points) on 32 vCPUs (Intel Xeon).", "HSE06+SOC single point with band energies (74 atoms, 8 k-points, bands at 2 k-points): 9.1 min on 32 vCPUs (Intel Xeon).", "Together these used 6.1 vCPU-hours."]}}